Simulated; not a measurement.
{"formula": "FeNiPtCu", "space_group": "I-4m2", "property": "magnetocrystalline anisotropy and orbital moments", "method": {"name": "r²SCAN with spin–orbit coupling, in the projected form, by second variation, summed by tetrahedra", "program": "dft", "known_error": "On 20 ferromagnetic metals in our tests, given their measured structures and orders, it had the measured easy direction for 16 and the anisotropy constant within a factor of two for 10, but another order can reverse its sign. r²SCAN has no unique form for spins that can tilt. On 60 random magnets with small cells, in the DFT code but with smearing, older PAW data and coarser k-meshes, the spin–orbit part in its multicollinear form, which we trust less, differed from the projected form's by a median of 21%, and had the other sign for 6. In the projected form, second variation came within 10% of self-consistent runs for 56 of the 58 of those that had both."}, "notes": ["The anisotropy field is 2K/M, the magnetic hardness is √(K/μ₀M²), and the bound on the energy product is for a coercivity as large as that field.", "With so heavy an element, second variation can be a third off a self-consistent result.", "The remaining notes are on the crystal's structure and ground state.", "r²SCAN puts the magnetic metals Cr, Fe and Co too low in energy beside many of their compounds, so one that has been made can seem unstable, most of all where that element is among its competing phases.", "r²SCAN can give a metal moments that are too large, or that the real one lacks, and can choose the wrong order."], "values": {"anisotropy_constant_MJ_per_m3": 1.72, "anisotropy_energy_meV_per_magnetic_atom": 0.27, "easy_axis": "c", "direction_is_clear_of_the_k_point_error": true, "anisotropy_field_T": 4.4, "magnetic_hardness_parameter": 1.51, "bound_on_the_energy_product_kJ_per_m3": 187, "spin_magnetisation_T": 0.97, "orbital_moments_μB": {"spins along c": {"Fe": 0.069, "Ni": 0.011, "Pt": 0.079}, "spins along a": {"Fe": 0.065, "Ni": 0.025, "Pt": 0.077}}}, "structure": {"cell": {"a": 3.755, "c": 7.062}, "sites": [["Fe", "2a", 0, 0, 0], ["Ni", "2c", 0, 0.5, 0.25], ["Pt", "2d", 0, 0.5, 0.75], ["Cu", "2b", 0, 0, 0.5]], "relaxed_in": "r²SCAN", "starting_structure": "a calculated one from the Alexandria database"}, "ground_state": {"method": "r²SCAN", "program": "dft", "energy_above_hull_meV_per_atom": 9, "magnetic_order": "ferromagnetic"}, "notes_on_the_results": {"notes": ["Spin–orbit coupling is added to the collinear state by second variation. In r²SCAN the spin moments within atomic spheres are Fe 3.28, Ni 0.70, Pt 0.32, Cu 0.04 μB. The magnetic atoms are taken to be those of Fe and Ni.", "The easy axis is c. Spins at right angles to it, along a, cost 0.267 meV per magnetic atom more, so K = 1.72 MJ/m³, to within about 0.11 from the k-points and how they are summed.", "In meV per magnetic atom, the energy along a less that along c is made of +0.255 from spin–orbit coupling in second variation with smearing, +0.007 from removing the smearing and +0.004 from the dipolar fields between the atoms (without a sample's shape). Half the change in each element's spin–orbit energy is Fe −0.094, Ni −0.087, Pt +0.433, Cu −0.024. That splits what two elements cause together equally between them, and would add up to the first part if second order were exact.", "Orbital moments are means over a site's atoms, projected on orthogonalised (Löwdin) atomic orbitals, in second variation, and positive where parallel to the atom's spin.", "The dipolar part is summed over the spin density of the run without spin–orbit coupling. It leaves out each atom's field on itself, taking an atom to be all the points that lie nearest to it.", "In its projected form, r²SCAN sees the spin density only along the direction that is being tested, so a tilt of the spins away from that direction has no exchange field.", "The finest k-mesh has 11,664 points. The directions' energies are summed on it by tetrahedra, which have no smearing but converge more slowly with the k-mesh. The density, the spin and orbital moments and the elements' shares have a Gaussian smearing of 0.1 eV. The PAW data and the cutoff, of 627 eV, are the defaults of the DFT code.", "The anisotropy is for 0 K, and includes the dipolar energy. We haven't tested the orbital moments against measurements. The anisotropy belongs to the distorted crystal, and can be quite different in space group F-43m, with which the relaxation began.", "The remaining notes are on the crystal's structure and ground state.", "The crystal's relaxation began in space group F-43m with 4 atoms in the primitive cell, and didn't keep that symmetry."]}, "run_times": {"this_property": ["r²SCAN single point (8 atoms, 432 k-points, spin-polarised): 68 s on 4 vCPUs (Intel Xeon).", "NumPy and SciPy, dipolar sum over the spin density: 6 s on 4 vCPUs (Intel Xeon).", "r²SCAN single point with force-theorem magnetic anisotropy, continued from the converged state, 2 runs (8 atoms, 432 k-points, spin-polarised): 6.5 min (3,456-point k-mesh for the non-self-consistent bands) and 12 min (11,664-point k-mesh for the non-self-consistent bands) on 4 vCPUs (Intel Xeon).", "Together these used 80 vCPU-minutes."]}}